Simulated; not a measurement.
{"formula": "MgSc2HfS6", "space_group": "R3", "property": "elastic stiffness", "method": {"name": "r²SCAN, from the stresses under strains of about 1% with the atoms relaxed, at 0 K", "program": "dft", "known_error": "In our tests of r²SCAN on semiconductors and insulators without moments, the bulk modulus was typically 6% from the measured one (167 crystals), and the shear modulus 4%, mostly too high (57)."}, "notes": ["The constants are the independent ones, in Voigt's notation, with x along a and y in the plane of a and b.", "The first three moduli are a polycrystal's, as Hill's means of Reuss's and Voigt's bounds, and they give the sound speeds and the Debye temperature. The hydrostatic bulk modulus is a single crystal's, in the limit of zero pressure. The minimum conductivity is Cahill's estimate of what vibrations alone would carry in the same solid fully disordered, at high temperature, and isn't the crystal's.", "An elastically stable crystal can still have unstable vibrations.", "The values leave out spin–orbit coupling.", "The remaining notes are on the crystal's structure and ground state.", "The gap in r²SCAN is typically 20 to 30% too narrow, by our tests."], "structure": {"cell": {"a": 6.434, "c": 17.585}, "sites": [["Mg", "3a", 0, 0, 0], ["Sc", "3a", 0, 0, 0.195], ["Sc", "3a", 0, 0, 0.6977], ["Hf", "3a", 0, 0, 0.5061], ["S", "9b", 0.009, 0.3179, 0.1008], ["S", "9b", 0.0296, 0.6725, 0.2673]], "relaxed_in": "r²SCAN", "starting_structure": "a calculated one from the Alexandria database"}, "values": {"bulk_modulus_GPa": 84.1, "shear_modulus_GPa": 37.9, "young_modulus_GPa": 98.8, "poisson_ratio": 0.3, "elastically_stable": true, "elastic_constants_GPa": {"C11": 132, "C12": 63.3, "C13": 57.9, "C33": 134, "C44": 41.2, "C14": -1.9, "C15": -0.9}, "density_g_per_cm3": 3.83, "hydrostatic_bulk_modulus_GPa": 84.1, "bulk_modulus_bounds_GPa": [84.1, 84.1], "shear_modulus_bounds_GPa": [37.7, 38.0], "universal_anisotropy_index": 0.04, "bulk_over_shear_modulus": 2.22, "young_moduli_along_x_y_z_GPa": [93.3, 93.3, 100], "linear_compressibilities_along_x_y_z_per_TPa": [3.91, 3.91, 4.07], "longitudinal_sound_speed_km_per_s": 5.93, "transverse_sound_speed_km_per_s": 3.14, "mean_sound_speed_km_per_s": 3.51, "debye_temperature_K": 379, "minimum_lattice_thermal_conductivity_W_per_m_K": 0.89}, "ground_state": {"method": "r²SCAN", "program": "dft", "energy_above_hull_meV_per_atom": 51, "magnetic_order": "none"}, "run_times": {"this_property": ["r²SCAN relaxation in a fixed cell for the elastic constants, 5 runs (10 atoms, 98 k-points): from 8 s (3 steps) to 32 s (5 steps) on 16 vCPUs, summing to 1.8 min."]}}